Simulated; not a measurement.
{"fragment": "Si(CH3)3(OC(CF3)(CHC(CF3)(O)))", "formula": "SiC8H10O2F6", "face": "Cu(111)", "about": "Part of a network of reactions for the thermal atomic layer deposition of Cu on itself. The slab was cut from the crystal at rev-vdW-DF2's lattice (a = 3.608 Å), and is 6.2 Å thick, with its lowest 50% of atoms held. In rev-vdW-DF2's tests of this slab with Cl, CO and an adatom, a finer k-mesh than the energies' moved an energy of adsorption by up to 0.02 eV (1.4%), a wider cell (where the site was the same) by 0.03 eV (2.2%), and more held layers by 0.04 eV (3.0%), where the percentages are of those energies' mean size.", "method": "Plane-wave PAW DFT. rev-vdW-DF2 made the structures and vibrations, from starts that learned potentials proposed, and r²SCAN+rVV10, optB88-vdW and RPBE are single points on those structures. optB88-vdW is close kin to rev-vdW-DF2, so their agreement shows little, and RPBE has no dispersion, so it binds large fragments too weakly. A star marks what is adsorbed. Each fragment is alone in its cell on a clean face, where a film that grows is crowded and rough. Energies are electronic, with no zero-point energy unless they say so. The slab is Cu100, with its lowest 50 atoms held, in a cell of 1.41 nm² by 25 Å, with a dipole correction. Its k-mesh is 2×2 shifted for structures and 3×3 shifted for energies, which are extrapolated from a Gaussian smearing of 0.2 eV. Each energy had a search for lower electronic states. rev-vdW-DF2's also tested for a magnet, and the other methods have spin only where it found one. Free molecules and solids were relaxed in rev-vdW-DF2 too, in cells and meshes of their own, and each method has one cutoff for them and the slab. Atoms count as bonded within 1.22 times the sum of their covalent radii plus 0.1 Å, and hollows of different stacking aren't told apart. Wavenumbers are with the slab held still, so by the reduced mass the stretch of a bond to one of its atoms is too low, by up to about half where that atom is much the lighter.", "search": "The learned potential PET-MAD relaxed 112 starts, which were made by bringing the free molecule down onto the face, so a form that lies behind a barrier isn't among them. It then tried 96 changes to the lowest. Another learned potential relaxed 144 more starts. DFT relaxed 4 of the proposed structures.", "known_errors": ["Against 9 binding energies of H, O and small molecules on Ru, Rh and Ir, derived from measurements, the mean absolute error was 0.33 eV (29% of the mean size) in rev-vdW-DF2, 0.49 (43%) in r²SCAN+rVV10, 0.33 (29%) in optB88-vdW and 0.29 (25%) in RPBE. In rev-vdW-DF2, all of them were too strong. RPBE's error is mostly that of NH₃ and two alkanes, which it binds too weakly or not at all. In rev-vdW-DF2, 7 differences between them of over 0.2 eV (0.61 on average) were 25% off, and 100% had the right sign. So rev-vdW-DF2 missed our pass mark (0.2 eV and 25%, with differences under 50% off and 85% right in sign). Trends between faces are barely tested. No measured case had a halogen, a precursor or a large ligand, or was on Mo or a compound.", "A random 75 early fragments were searched again, about three times as hard and from another seed. In rev-vdW-DF2 that found a state over 0.1 eV lower (3% of a mean formation energy) in 6 of them, by at most 0.8 eV. The larger ones among them had had about 50 to 65 starts on PET-MAD, where later ones have 112."], "adsorption_energy_eV": {"reaction": "Si(CH3)3(OC(CF3)(CHC(CF3)(O)))(g) → Si(CH3)3(OC(CF3)(CHC(CF3)(O)))*", "rev-vdW-DF2": -0.79, "r²SCAN+rVV10": -1.55, "optB88-vdW": -1.01, "RPBE": 1.7, "range": "3.25 eV, 257% of their mean size (0.76 eV without RPBE)", "signs": "differ, but only by RPBE's"}, "formation_energy_eV": {"reaction": "8 CH4(g) + SiH4(g) + 2 H2O(g) + 6 HF(g) → Si(CH3)3(OC(CF3)(CHC(CF3)(O)))* + 18 H2(g)", "rev-vdW-DF2": 9.11, "r²SCAN+rVV10": 9.16, "optB88-vdW": 8.57, "RPBE": 13.81, "range": "5.24 eV, 52% of their mean size (0.59 eV without RPBE)", "signs": "agree"}, "desorption": {"about": "Whole, by detailed balance with an ideal gas, assuming that every collision sticks with no barrier, on 15 sites a nm². It may react sooner. The adsorbate's atoms vibrate harmonically on a rigid slab, with imaginary modes and those under 50 cm⁻¹ raised to that, which understates the entropy of what is loosely bound.", "°C": [200, 300, 400], "rev-vdW-DF2_zero_point_change_on_adsorbing_eV": -0.06, "free_energy_of_adsorption_at_10_Pa_eV": {"rev-vdW-DF2": [0.72, 1.04, 1.36], "r²SCAN+rVV10": [-0.04, 0.28, 0.6], "optB88-vdW": [0.51, 0.83, 1.14]}, "log10_rate_constant_per_s": {"rev-vdW-DF2": [11.4, 12.8, 13.8], "r²SCAN+rVV10": [3.3, 6.1, 8.1], "optB88-vdW": [9.1, 10.9, 12.2], "range": [8.1, 6.7, 5.7]}, "unbound_at_this_structure_or_too_weakly_bound_for_a_rate_in": ["RPBE"]}, "in_rev-vdW-DF2": {"bonded": "C to 1 Cu (×2); O to 2 Cu", "bonds_to_the_slab_Å": {"C15–Cu(s)": [2.08], "C18–Cu(s)": [2.29], "O19–Cu(s)": [2.1, 2.18]}, "own_bonds_Å": {"C1–Si5": 1.87, "Si5–C6": 1.86, "Si5–C10": 1.86, "Si5–O14": 1.73, "O14–C15": 1.42, "C15–C16": 1.46, "C16–C18": 1.4, "C18–O19": 1.33, "C18–C20": 1.53, "C20–F21": 1.36, "C20–F22": 1.36, "C20–F23": 1.36, "C15–C24": 1.52, "C24–F25": 1.36, "C24–F26": 1.36, "C24–F27": 1.37}, "bader_charge_e": -0.99, "bader_charges_e": {"C1": -0.73, "Si5": 2.88, "C6": -0.74, "C10": -0.74, "O14": -1.31, "C15": 0.39, "C16": -0.07, "C18": 0.59, "O19": -1.08, "C20": 1.72, "F21": -0.65, "F22": -0.64, "F23": -0.62, "C24": 1.68, "F25": -0.65, "F26": -0.65, "F27": -0.62}, "work_function_eV": {"clean": 5.04, "with_it": 4.71}, "d_band_centre_of_the_bonded_atoms_when_clean_eV": -2.45, "largest_move_of_a_slab_atom_Å": 0.13, "wavenumbers_cm-1": "29 35 40 48 49 74 83 86 93 95 114 123 133 151 157 167 173 179 205 210 225 228 251 267 298 311 318 348 416 431 457 504 522 546 577 589 612 648 654 667 674 680 706 739 757 768 818 828 841 842 850 954 1012 1032 1043 1081 1085 1153 1177 1203 1221 1245 1251 1312 1386 1388 1402 1408 1410 1419 1452 2896 2939 2951 2967 2991 3003 3020 3036 3058 3079", "poses_and_their_eV_above_it_on_the_structures_mesh": [["C to 1 Cu (×2); O to 2 Cu", 0.0], ["no bond to the slab", 0.07]], "structure_Å": "C1 0.00 0.00 4.26; H2 0.25 -0.97 4.71; H3 0.18 0.78 5.01; H4 0.70 0.18 3.42; Si5 -1.76 0.10 3.65; C6 -3.03 -0.36 4.95; H7 -3.01 -1.41 5.25; H8 -4.04 -0.11 4.60; H9 -2.83 0.26 5.84; C10 -2.14 1.82 3.05; H11 -3.13 1.87 2.58; H12 -2.13 2.52 3.89; H13 -1.39 2.18 2.32; O14 -1.89 -0.91 2.25; C15 -2.23 -2.28 2.13; C16 -3.61 -2.67 2.34; H17 -3.76 -3.67 2.75; C18 -4.76 -1.89 2.20; O19 -4.80 -0.64 1.73; C20 -5.97 -2.31 3.04; F21 -7.14 -1.83 2.58; F22 -6.09 -3.66 3.15; F23 -5.85 -1.83 4.31; C24 -1.26 -3.15 2.93; F25 -1.46 -4.47 2.72; F26 0.04 -2.87 2.66; F27 -1.40 -2.97 4.28; Cu(s) -2.27 -2.70 0.10; Cu(s) -4.89 -2.75 0.08; Cu(s) -6.18 -0.41 0.06; Cu(s) -3.61 -0.33 0.03"}, "run_times": ["a search for a fragment's poses with the learned potential PET-MAD (127 atoms): 1,625 s on 16 vCPUs (AMD EPYC).", "relaxations with a learned potential, and not DFT (127 atoms): 33 s on one shared H100.", "rev-vdW-DF2 relaxation of a slab, 5 runs (100 to 127 atoms): 52 to 3,326 s each on 16 vCPUs (AMD EPYC, Intel Xeon).", "rev-vdW-DF2 single point on a slab, with a search for lower electronic states, 4 runs (100 to 127 atoms): 39 to 1,908 s each on 16 vCPUs (AMD EPYC, Intel Xeon).", "r²SCAN+rVV10 single point on a slab, with a search for lower electronic states, 2 runs (100 to 127 atoms): 264 to 425 s each on 16 vCPUs (AMD EPYC).", "optB88-vdW single point on a slab, with a search for lower electronic states, 2 runs (100 to 127 atoms): 194 to 227 s each on 16 vCPUs (Intel Xeon).", "RPBE single point on a slab, with a search for lower electronic states, 2 runs (100 to 127 atoms): 94 to 118 s each on 16 vCPUs (AMD EPYC, Intel Xeon).", "rev-vdW-DF2 force constants of an adsorbate by finite differences in the DFT code, 5 runs (127 atoms): 1,144 to 1,812 s each on 16 vCPUs (AMD EPYC, Intel Xeon)."]}